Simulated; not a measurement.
{"formula": "YZrAu2", "space_group": "Amm2", "property": "orbital make-up of the electronic states", "method": {"name": "r²SCAN, with Löwdin's projections of the states", "program": "our DFT code", "known_error": "In our tests on 61 crystals, our DFT code and VASP agreed within 0.05 eV on a centre and 1 point on a share nine times in ten, but another choice of orbitals often changes a share by 10 to 60% of itself, and typically moves a centre by 0.1 eV, or by 0.3 for an early metal's d and 0.7 for a metal's p."}, "notes": ["Our DFT code projects the states on free atoms' orbitals, made orthogonal by Löwdin's method, and our own script averages over energy, so counts and shares are approximate.", "A shell's centre is the mean energy of the middle 80% of its filled states, over all its element's atoms, and its marks are the means around their 10% and 90% points. Its count includes its share of the bonds, so a formally empty shell has one too.", "Energies are from the Fermi level, and states are counted down to −12 eV, or −17 for Y 4d and Zr 4d. A shell may have gaps between its marks, so its centre is a mean and needn't be a level. Weight in a distant band can pull a mark far out, and the centre too.", "Densities of states are of both spins, and are converged to about 5%, except beside narrow peaks and in dips. Those at the Fermi level are averaged over about 0.1 eV, so beside a steep edge they take in its tail.", "The rest of the states lies in shells that aren't named, such as most elements' outer s, or in no orbital, as between the atoms. Most metals' empty p shells aren't projected on, so their neighbours' counts and shares take in part of that weight.", "The d shell of Y is wide enough to take in part of the neighbours' states, so its weight in the filled states and at the Fermi level can be too high.", "These states are calculated without spin–orbit coupling, which would split Au 5d."], "values": {"filled_shells": {"Y 4d": {"electrons_per_atom": 2.2, "centre_eV": -2.75, "lower_mark_eV": -6.3, "upper_mark_eV": -0.4}, "Zr 4d": {"electrons_per_atom": 3.0, "centre_eV": -2.15, "lower_mark_eV": -6.0, "upper_mark_eV": -0.3}, "Au 5d": {"electrons_per_atom": 9.5, "centre_eV": -5.45, "lower_mark_eV": -6.3, "upper_mark_eV": -4.4}}, "states_at_the_fermi_level_per_eV_per_atom": 0.71, "mean_states_per_eV_per_atom_in_ranges_from_the_fermi_level": {"−1.5 to 0 eV": 0.65, "−0.3 to 0 eV": 0.54, "0 to 0.3 eV": 1.01, "0 to 1.5 eV": 0.97}, "shares_at_the_fermi_level_percent": {"Zr 4d": 42, "Y 4d": 26, "Au 5d": 5, "the rest": 27}, "states_at_the_fermi_level_per_eV_per_atom_of_its_element": {"Y 4d": 0.73, "Zr 4d": 1.18, "Au 5d": 0.078}}, "structure": {"cell": {"a": 4.5, "b": 3.612, "c": 10.808}, "sites": [["Y", "2a", 0, 0, 0], ["Zr", "2b", 0.5, 0, 0.2809], ["Au", "2a", 0, 0, 0.7319], ["Au", "2b", 0.5, 0, 0.5554]], "relaxed_in": "r²SCAN", "starting_structure": "a calculated one from the Alexandria database"}, "ground_state": {"method": "r²SCAN", "program": "our DFT code", "energy_above_hull_meV_per_atom": 50, "magnetic_order": "none"}, "notes_on_the_results": {"notes": ["Within 1.5 eV of the Fermi level the density of states, per eV and atom and averaged over about 0.1 eV, is highest (1.22) at +0.30 eV. Within 1.5 eV of the Fermi level it is lowest (0.51) at −0.20 eV.", "The remaining notes are on the crystal's structure and ground state.", "The crystal's relaxation began in space group Pm with 4 atoms in the primitive cell, and ended within 0.03 Å of the higher symmetry of space group Amm2."]}, "run_times": {"this_property": ["Our DFT code, r²SCAN single point with density of states (4 atoms, 560 k-points, 3,420-point k-mesh for the density of states): 17 s on 16 vCPUs (AMD EPYC)."]}}